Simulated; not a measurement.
{"formula": "BaAu2P4", "space_group": "Fddd", "property": "point defect", "of": {"defect": "Se on P's site"}, "method": {"name": "DD-RSH-CAM supercell at one k-point, with the atoms held where r²SCAN left them after a search in PBEsol, and corrected for its size", "program": "VASP 6.6.1, with our DFT code for the band gap and the permittivities, and pydefect 0.10.1 for the correction", "known_error": "Seventeen donors' levels were 0.19 eV from measured ones on average, but the six deeper than 0.1 eV were 0.4 off and the worst 1.7."}, "notes": ["Charges from +1 to −1 were calculated, in a supercell of 56 atoms whose images lie 11.1 Å apart. There, at one mean-value k-point, away from Γ, VASP relaxed eight defect structures with PBEsol, and then, with r²SCAN, the best at each charge that the defect held. A relaxation stops, often at its first step in the second functional, once it is predicted to gain under 4 meV more in the first or 8 meV in the second, and that gain is counted. One that runs out of steps may have up to 50 meV left. The size correction (after Kumagai and Oba) uses a static permittivity of 14 to 24 by axis.", "Only the nearest neighbours are listed, so longer bonds may be left out.", "A shallow level's depth isn't the hybrid's own, since the model takes its mass and permittivity from the study in r²SCAN."], "caution": "The crystal's structure or ground state is in some doubt; see the notes after the results.", "values": {"host_band_gap_eV": 0.65, "stable_charges": [1, 0], "further_charges_may_be_stable": true, "transition_levels": [{"charges": "+1/0", "above_valence_band_eV": 0.64, "below_conduction_band_eV": 0.01, "kind": "shallow donor"}]}, "structure": {"origin_choice": 2, "cell": {"a": 6.456, "b": 9.061, "c": 22.313}, "sites": [["Ba", "8a", 0.125, 0.125, 0.125], ["Au", "16g", 0.125, 0.125, 0.2892], ["P", "32h", 0.0638, 0.0116, 0.546]], "relaxed_in": "r²SCAN", "starting_structure": "a measured one from the Crystallography Open Database"}, "ground_state": {"method": "r²SCAN", "program": "our DFT code", "energy_above_hull_meV_per_atom": 0, "magnetic_order": "none"}, "notes_on_the_results": {"notes": ["VASP then ran DD-RSH-CAM on two of the defect's structures and on the perfect cell, with the atoms held. Those are the states that were stable in r²SCAN or might become so, and the hybrid hasn't tested any other charge. The valence-band top is the perfect cell's highest level, moved by r²SCAN's step from its k-point to the true top, and the gap of 0.6 eV is DD-RSH-CAM's by our DFT code. These values leave out spin–orbit coupling, which widens the ground state's gap by 0.05 eV. DD-RSH-CAM's share of exact exchange falls from 100% at short range to 9% at long range, which is the inverse of the crystal's electronic permittivity, and is half way between at 0.4 Å. Where a band edge is made of d levels whose shell isn't full, DD-RSH-CAM's gap can be far too wide: by 1 to 3 eV in the monoxides from MnO to NiO (Liu et al., 2020, J. Phys.: Condens. Matter 32, 015502). In our tests it is 0.7 eV too wide in TiO₂, whose shell is empty, and in LiCoO₂, whose cobalt has no moment, it is 6.5 eV where HSE06 gives 4.2.", "As the Fermi level rises through the gap, the defect's charge goes from +1 to 0. (+1/0) is shallow: no deeper state of its electron was found, and a hydrogen-like model with a calculated band mass of 0.33 free-electron masses binds it by roughly 0.012 eV. No negative state was found to be stable in the gap (but no starting structure put a second electron into the first one's distortion).", "Counting from the valence-band top, the study from r²SCAN's energies, in HSE06's gap of 0.7 eV, has (+1/0) at 0.66 eV. That puts (+1/0) 0.03 eV below HSE06's conduction-band bottom. That study's energy at a charge of 0 isn't plain r²SCAN's, whose self-interaction tends to spread a carrier. The trapped electron's energy is taken from its orbital, as calculated in the same structure without that carrier. Not all of that study's levels are settled.", "At a charge of +1, it has 2 P at 2.31 to 2.38 Å and 1 Au at 2.49 Å, where P had 2 P at 2.21 Å and 1 Au at 2.36 Å.", "At a charge of −1 the extra electrons spread widely from each of the search's usual starting structures that settled in PBEsol, whose conduction band lies too low. So three distorted starting structures were relaxed again at a k-point where that band lies 0.17 eV higher. The lowest structure that kept those electrons localised was relaxed in r²SCAN at the usual k-point, and kept them there too.", "The remaining notes are on the crystal's structure and ground state.", "In r²SCAN, a gap as narrow as this crystal's is often half the real one, or less."]}, "run_times": {"this_property": ["Our DFT code, r²SCAN DFPT permittivity and Born charges with their ground state (14 atoms, 96 k-points, 280-point k-mesh for the density and further k-points of its own for the field's response): 66 s on 16 vCPUs (AMD EPYC).", "Our DFT code, RPA@r²SCAN dielectric matrix at one q-point with its ground state (14 atoms, 3 k-points, 1,361 empty bands, 150 eV screening cutoff): 34 s on 16 vCPUs (AMD EPYC).", "Our DFT code, DD-RSH-CAM single point (14 atoms, 63 k-points): 2.7 min on 16 vCPUs (AMD EPYC).", "Our DFT code, DD-RSH-CAM's screened stand-in single point with band energies (14 atoms, 63 k-points, bands at 5 k-points): 3.9 min on 16 vCPUs (AMD EPYC).", "Our DFT code, r²SCAN single point (14 atoms, 32 k-points): 8 s on 4 vCPUs (AMD EPYC).", "Our DFT code, HSE06 single point with band energies (14 atoms, 63 k-points, bands at 5 k-points): 3.9 min on 16 vCPUs (AMD EPYC).", "Our DFT code, r²SCAN single point with band energies (14 atoms, 72 k-points, bands at 4 k-points): 14 s on 4 vCPUs (AMD EPYC).", "Our DFT code, r²SCAN DFPT Γ-point phonons, permittivity and Born charges with their ground state (14 atoms, 96 k-points, 280-point k-mesh for the density and further k-points of its own for the field's response): 2.0 min on 16 vCPUs (AMD EPYC).", "Our DFT code, r²SCAN DFPT Γ-point phonons with their ground state (14 atoms, 297 k-points): 1.8 min on 16 vCPUs (AMD EPYC).", "pydefect, finite-size charge corrections, 12 runs: 2 to 4 s each on 4 vCPUs, summing to 32 s.", "Its runs, timed or not, include those on the perfect crystal, and the semilocal search for the defect's structures."]}}